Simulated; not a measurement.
{"formula": "MgGa2SiAs4", "space_group": "I-42m", "property": "point defect", "of": {"defect": "C on As's site"}, "method": {"name": "r²SCAN supercell at one k-point, searched from several starting structures in PBEsol, corrected for its size, and set against HSE06's band edges", "program": "VASP 6.6.1, with our DFT code for the band edges and the permittivity, and pydefect 0.10.1 for the correction", "known_error": "Twenty-four acceptors' levels were 0.26 eV from measured ones on average, and mostly too deep, and localised holes were up to 0.8 eV too deep; formation energies were 0.5 eV off for Schottky and Frenkel pairs, nearly all in halides, and a like calculation of neutral oxygen vacancies was 0.8 eV off."}, "notes": ["Charges from +1 to −1 were calculated, in a supercell of 48 atoms whose images lie 10.7 Å apart. There, at one mean-value k-point, away from Γ, VASP relaxed ten defect structures with PBEsol, and then, with r²SCAN, the best at each charge that the defect held. A relaxation stops, often at its first step in the second functional, once it is predicted to gain under 4 meV more in the first or 8 meV in the second, and that gain is counted. One that runs out of steps may have up to 50 meV left. The size correction (after Kumagai and Oba) uses a static permittivity of 12.5.", "Only the nearest neighbours are listed, so longer bonds may be left out.", "The remaining notes are on the crystal's structure and ground state.", "The gap in r²SCAN is typically 20 to 30% too narrow, by our tests."], "caution": "Some of these results are doubtful; see the notes after them.", "values": {"host_band_gap_eV": 1.55, "stable_charges": [0, -1], "further_charges_may_be_stable": true, "transition_levels": [{"charges": "0/-1", "above_valence_band_eV": 0.1, "below_conduction_band_eV": 1.45}], "formation_energy_with_fermi_level_at_valence_band_top_eV": {"+1": 4.07, "0": 3.16, "-1": 3.25}, "formation_energy_with_fermi_level_in_mid_gap_eV": 2.48, "growth_for_these_energies": {"favours_the_defect": "most", "chemical_potentials_from_elements_at_0_K_eV": {"C": -0.32, "As": -0.06}, "in_equilibrium_with": ["the phases into which the crystal would decompose, in its place", "solid MgSiAs₂ from the Materials Project", "solid Mg₃As₂ from the Materials Project", "solid MgAs₄ from the Materials Project", "solid SiC from the Materials Project"]}, "unpaired_electrons": {"0": 1, "-1": 0}}, "structure": {"cell": {"a": 5.769, "c": 11.111}, "sites": [["Mg", "2a", 0, 0, 0], ["Ga", "4d", 0, 0.5, 0.25], ["Si", "2b", 0, 0, 0.5], ["As", "8i", 0.2341, 0.2341, 0.3751]], "relaxed_in": "r²SCAN", "starting_structure": "a calculated one from the Alexandria database"}, "ground_state": {"method": "r²SCAN", "program": "our DFT code", "energy_above_hull_meV_per_atom": 14, "magnetic_order": "none"}, "notes_on_the_results": {"notes": ["Aligned by the mean electrostatic potential, HSE06's valence-band top lies 0.19 eV below r²SCAN's, and its conduction-band bottom 0.19 eV above r²SCAN's, whose gap is 1.18 eV with the supercell's settings. Unless it is said below, a deep level stays put while those edges move, so its depth changes by that edge's shift.", "At the level (0/−1) the hole is localised on a pair of As that were 3.73 Å apart, though it is at the point of spreading. Its energy is taken from the orbital that it empties, in the distorted cell with that orbital filled, since r²SCAN would spread it out, and moves with the valence-band top from r²SCAN to HSE06. In our tests holes that spread this far over their neighbours came out 0.2 to 0.3 eV too deep in a cell of the usual size. So this acceptor may really be shallow. It isn't known whether the defect can turn positive, since no starting structure put a second hole into the first one's distortion.", "At a charge of −1, it has 1 Si at 1.87 Å, 2 Ga at 2.06 Å and 1 Mg at 2.21 Å, where As had 1 Si at 2.36 Å, 2 Ga at 2.47 Å and 1 Mg at 2.58 Å. At a charge of 0 the defect has the localised hole. It is shared by two As, which close from 3.73 to 3.38 Å and hold 30% and 23% of its orbital.", "These energies put the crystal 14 meV per atom above its competing phases of other formulas, which is within the functional's error, so it is taken as level with them, which narrows the chemical potentials' range or fixes them.", "These further numbers aren't settled. The distortion that traps the hole costs 0.55 eV, so that its light would peak at 0.91 eV."]}, "run_times": {"this_property": ["Our DFT code, r²SCAN single point (8 atoms, 75 k-points): 7 s on 4 vCPUs (AMD EPYC).", "Our DFT code, HSE06 single point with band energies (8 atoms, 75 k-points, bands at 2 k-points): 46 s on 16 vCPUs (AMD EPYC).", "Our DFT code, r²SCAN single point with band energies (8 atoms, 5×5×5 k-mesh, bands at 4 k-points): 8 s on 4 vCPUs (AMD EPYC).", "Our DFT code, r²SCAN DFPT Γ-point phonons, permittivity and Born charges with their ground state (8 atoms, 147 k-points, 8×8×8 k-mesh for the density and further k-points of its own for the field's response): 46 s on 16 vCPUs (AMD EPYC).", "pydefect, finite-size charge corrections, 13 runs: 2 s each on 4 vCPUs (AMD EPYC), summing to 26 s.", "Its runs, timed or not, include those on the perfect crystal, and any on an element, but not those behind its hull of competing phases."]}}